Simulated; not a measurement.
{"formula": "C14H11LiO4", "space_group": "P-1", "property": "point defect", "of": {"defect": "N on O's site", "site": ["O", "2i", 0.4673, 0.931, 0.115]}, "method": {"name": "HSE06 supercell at one k-point, with the atoms held where r²SCAN+rVV10 left them after a search in PBEsol, and corrected for its size", "program": "VASP 6.6.1, with our DFT code for the band gap and the permittivities, and pydefect 0.10.1 for the correction"}, "notes": ["Only the nearest neighbours are listed, so longer bonds may be left out.", "The remaining notes are on the crystal's structure and ground state.", "The gap in r²SCAN+rVV10 is typically 20 to 30% too narrow, by our tests."], "caution": "Some of these results are doubtful; see the notes after them.", "values": {"host_band_gap_eV": 4.44, "stable_charges": [0, -1], "transition_levels": [{"charges": "0/-1", "above_valence_band_eV": 2.16, "below_conduction_band_eV": 2.28}]}, "structure": {"cell": {"a": 5.359, "b": 8.265, "c": 13.14, "alpha": 95.68, "beta": 94.6, "gamma": 95.04}, "sites": [["Li", "2i", 0.2034, 0.0586, 0.0614], ["H", "2i", 0.0467, 0.1635, 0.6307], ["H", "2i", 0.0278, 0.444, 0.9216], ["H", "2i", 0.079, 0.2206, 0.2246], ["H", "2i", 0.1387, 0.3697, 0.3989], ["H", "2i", 0.1622, 0.7743, 0.2094], ["H", "2i", 0.185, 0.6673, 0.4798], ["H", "2i", 0.3712, -0.0054, 0.2929], ["H", "2i", 0.3631, 0.4583, 0.2624], ["H", "2i", 0.4161, 0.7665, 0.0404], ["H", "2i", 0.444, 0.3235, 0.6035], ["H", "2i", 0.4291, 0.1423, 0.4672], ["C", "2i", 0.0118, 0.2948, 0.7778], ["C", "2i", 0.0292, 0.7131, 0.6241], ["C", "2i", 0.0615, 0.7977, 0.7218], ["C", "2i", 0.1288, 0.2608, 0.6884], ["C", "2i", 0.1194, 0.4173, 0.8523], ["C", "2i", 0.2119, 0.7338, 0.5559], ["C", "2i", 0.278, 0.9035, 0.7519], ["C", "2i", 0.3164, 0.9948, 0.857], ["C", "2i", 0.3533, 0.3498, 0.6732], ["C", "2i", 0.3451, 0.5057, 0.8374], ["C", "2i", 0.4277, 0.8398, 0.5855], ["C", "2i", 0.4618, 0.4717, 0.7476], ["C", "2i", 0.461, 0.9234, 0.6832], ["C", "2i", 0.4616, 0.6394, 0.9138], ["O", "2i", 0.1379, 0.9928, 0.9135], ["O", "2i", 0.3388, 0.6643, 0.9958], ["O", "2i", 0.344, 0.2774, 0.0992], ["O", "2i", 0.4673, 0.931, 0.115]], "relaxed_in": "r²SCAN+rVV10", "starting_structure": "a measured one from the Crystallography Open Database"}, "ground_state": {"method": "r²SCAN+rVV10", "program": "our DFT code", "energy_above_hull_meV_per_atom": 153, "magnetic_order": "none"}, "notes_on_the_results": {"notes": ["Charges from +1 to −1 were calculated, in a supercell of 120 atoms whose images lie 9.4 Å apart. There, at one mean-value k-point, away from Γ, VASP relaxed eleven defect structures with PBEsol, and then, with r²SCAN+rVV10, the best at each charge that the defect held. A relaxation stops, often at its first step in the second functional, once it is predicted to gain under 4 meV more in the first or 8 meV in the second, and that gain is counted. One that runs out of steps may have up to 50 meV left. The size correction (after Kumagai and Oba) uses a static permittivity of 2.6 to 4.2 by axis. Of three sites it is on the one that is lowest at a charge of −1, by 0.13 and 1.14 eV in PBEsol. Its other charges were started only there, and on another site its levels may differ. Of the four sites that O has, only three were calculated.", "VASP then ran HSE06 on two of the defect's structures and on the perfect cell, with the atoms held. Those are the states that were stable in r²SCAN or might become so, and the hybrid hasn't tested any other charge. The valence-band top is the perfect cell's highest level, moved by r²SCAN's step from its k-point to the true top, and the gap of 4.4 eV is HSE06's by our DFT code.", "As the Fermi level rises through the gap, the defect's charge goes from 0 to −1. (0/−1) lies 2.16 eV above the valence-band top and 2.28 eV below the conduction-band bottom. No positive state was found to be stable in the gap.", "Counting from the valence-band top, the study from r²SCAN+rVV10's energies, in the same gap, has (0/−1) at 2.17 eV.", "At a charge of −1, it has 1 H at 1.04 Å and 1 C at 1.30 Å, where O had 1 C at 1.27 Å. At a charge of 0, with one unpaired electron and 79% of the atoms' spin on one N, it has 1 C at 1.31 Å, where O had 1 C at 1.27 Å.", "HSE06 often makes so wide a gap too narrow, by a few tenths of an eV or, in the widest, by over 2 eV, so levels may lie further from one edge or both than is given, and one just inside the true gap may be missed.", "The remaining notes are on the crystal's structure and ground state.", "Its volume ends 5% smaller than in the measured structure from which it began. The calculation leaves out thermal and zero-point expansion."], "on_the_method": {"known_error": "Only two deep acceptors' levels were checked, which were 0.06 and 0.13 eV deeper than measured."}}, "run_times": {"this_property": ["Our DFT code, r²SCAN single point, 2 runs (60 atoms): 10 s (18 k-points) and 20 s (80 k-points) on 16 vCPUs (AMD EPYC).", "Our DFT code, r²SCAN single point with band energies, 3 runs (60 atoms, 18 k-points): from 10 s (bands at 15 k-points) to 23 s (bands at 88 k-points) on 16 vCPUs (AMD EPYC), summing to 52 s.", "Our DFT code, HSE06 single point with band energies (60 atoms, 12 k-points, bands at 2 k-points): 2.4 min on 16 vCPUs (AMD EPYC).", "Our DFT code, r²SCAN single point with band energies (60 atoms, 36 k-points, bands at 4 k-points): 9 s on 16 vCPUs (AMD EPYC).", "Our DFT code, r²SCAN DFPT Γ-point phonons, permittivity and Born charges with their ground state (60 atoms, 18 k-points, further k-points of its own for the field's response): 89 s on 16 vCPUs (AMD EPYC).", "pydefect, finite-size charge corrections, 11 runs: 2 to 3 s each on 4 vCPUs (AMD EPYC), summing to 32 s.", "Its runs, timed or not, include those on the perfect crystal, and the semilocal search for the defect's structures."]}}